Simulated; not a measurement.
{"series": "α-In₂Se₃-type Ga₂S₃ (fourfold side down) on one layer, antiparallel, on a common lattice", "what_changes": "the lower layer", "about": "These values are gathered from the members' own records, and the series may have further members that aren't given here. A pair of members is compared in the methods that have both. The methods disagree on it if two put it in opposite orders, each by more than any stated margin, and it's otherwise too close to tell if one is within that margin. Signs are counted likewise. A percentage is null where the mean size is within the margin. Agreement between methods doesn't show that they're right.", "quantities": [{"quantity": "the size of the change in the potential's step between the two hollow stackings, in mV", "methods_and_checks": ["Plane-wave PAW DFT in VASP, for free-standing layers with static nuclei, each in its method's own structure. Any values in HSE06 or the RPA are instead single points on the r²SCAN+rVV10 structures. Each layer's type of structure is assumed, and it may never have been made in that form. r²SCAN+rVV10's steps are 10% off measured ones in bilayers and 20% in thicker stacks, for BN and dichalcogenides. It puts MoS₂'s above those of WS₂, MoSe₂ and WSe₂, where the one study of all four puts it lowest. Barriers, binding energies and gaps weren't checked against measurements, and the one wall's width that was is 51% too large. "], "members": [{"member": "α-In₂Se₃-type Ga₂S₃ (fourfold side down)", "r²SCAN+rVV10": 24.4, "LDA": 49.1, "HSE06-D3(BJ)": 16.6}, {"member": "α-In₂Se₃-type Ga₂S₃ (fourfold side up)", "r²SCAN+rVV10": 10.0, "LDA": 31.3, "HSE06-D3(BJ)": 4.4}], "agreement": {"margin": 1.0, "all methods": {"on_each_member's_sign": {"agree": 2, "disagree": 0}, "on_each_pair's_order": {"agree": 1, "disagree": 0}}, "LDA against r²SCAN+rVV10": {"on_each_member's_sign": {"agree": 2, "disagree": 0}, "on_each_pair's_order": {"agree": 1, "disagree": 0}, "mean_difference": 23.0, "mean_absolute_difference_as_percent_of_the_mean_size": 133.7, "mean_absolute_difference_in_changes_between_members_as_percent_of_their_mean_size": 23.6}, "HSE06-D3(BJ) against r²SCAN+rVV10": {"on_each_member's_sign": {"agree": 2, "disagree": 0}, "on_each_pair's_order": {"agree": 1, "disagree": 0}, "mean_difference": -6.7, "mean_absolute_difference_as_percent_of_the_mean_size": 39.0, "mean_absolute_difference_in_changes_between_members_as_percent_of_their_mean_size": 15.3}}}, {"quantity": "the barrier to sliding out of the lower hollow, in meV per cell"}, {"quantity": "the binding energy, in meV/Å²"}, {"quantity": "the spacing in the lower hollow, in Å", "methods_and_checks": ["Plane-wave PAW DFT in VASP, for free-standing layers with static nuclei, each in its method's own structure. Any values in HSE06 or the RPA are instead single points on the r²SCAN+rVV10 structures. Each layer's type of structure is assumed, and it may never have been made in that form. r²SCAN+rVV10's steps are 10% off measured ones in bilayers and 20% in thicker stacks, for BN and dichalcogenides. It puts MoS₂'s above those of WS₂, MoSe₂ and WSe₂, where the one study of all four puts it lowest. Barriers, binding energies and gaps weren't checked against measurements, and the one wall's width that was is 51% too large. "], "members": [{"member": "α-In₂Se₃-type Ga₂S₃ (fourfold side down)", "r²SCAN+rVV10": 3.171, "LDA": 2.992}, {"member": "α-In₂Se₃-type Ga₂S₃ (fourfold side up)", "r²SCAN+rVV10": 3.187, "LDA": 3.024}], "agreement": {"margin": 0.005, "all methods": {"on_each_member's_sign": {"agree": 2, "disagree": 0}, "on_each_pair's_order": {"agree": 1, "disagree": 0}}, "LDA against r²SCAN+rVV10": {"on_each_member's_sign": {"agree": 2, "disagree": 0}, "on_each_pair's_order": {"agree": 1, "disagree": 0}, "mean_difference": -0.171, "mean_absolute_difference_as_percent_of_the_mean_size": 5.4, "mean_absolute_difference_in_changes_between_members_as_percent_of_their_mean_size": 100.0}}}, {"quantity": "the gap in the hollow that is lower in r²SCAN+rVV10, in eV", "methods_and_checks": ["Plane-wave PAW DFT in VASP, for free-standing layers with static nuclei, each in its method's own structure. Any values in HSE06 or the RPA are instead single points on the r²SCAN+rVV10 structures. Each layer's type of structure is assumed, and it may never have been made in that form. r²SCAN+rVV10's steps are 10% off measured ones in bilayers and 20% in thicker stacks, for BN and dichalcogenides. It puts MoS₂'s above those of WS₂, MoSe₂ and WSe₂, where the one study of all four puts it lowest. Barriers, binding energies and gaps weren't checked against measurements, and the one wall's width that was is 51% too large. "], "members": [{"member": "α-In₂Se₃-type Ga₂S₃ (fourfold side down)", "r²SCAN+rVV10": 0.64, "LDA": 0.287, "HSE06": 1.125}, {"member": "α-In₂Se₃-type Ga₂S₃ (fourfold side up)", "r²SCAN+rVV10": 2.084, "LDA": 1.56, "HSE06": 2.643}]}]}